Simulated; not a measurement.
{"material": "P-6m2 WN(10-10) on Fm-3m Fe₃Al(100)", "family": "joints between two conductors", "design": {"substrate": "Fe3Al", "film": "WN", "fit": 1}, "method": "One abrupt interface between two stoichiometric slabs in vacuum, at 0 K, with the film strained to the substrate. Indices are on the axes of each space group's standard setting. Each crystal was relaxed beforehand in r²SCAN+rVV10 in VASP. The learned potential PET-MAD ranked its faces and endings, and with D3 chose the arrangement, and but for magnetic metals and some other magnets set the film's thinning and inner displacements and each slab's far face, which DFT holds as they are. r²SCAN+rVV10 in our DFT code (PAW, 480 eV, dipole correction) relaxed up to 6 Å on each side of the interface, and the same atoms of each slab alone, for up to three pairs of endings. The values are those of the pair with the highest work of separation less the cost of its two cuts, which is the potential's less what the bare slabs gain in DFT.", "check_against_measurements": {"summary": "The works were compared with published values for 30 pairs. The 6 pairs of solid elements, whose values rest on estimated surface energies, were 0.27 J/m² off (root mean square), but the 24 of a metal on a carbide, nitride or boride, mostly measured as liquid drops and then raised by 28% (the median by which the solid metals' calculated surface energies exceed their liquids' measured surface tensions), were 1.3 J/m² too high on average, and their differences hardly beat predicting none (1.15 against 1.26 J/m²). The work functions of 41 faces, nearly all of elements, were 0.31 eV off, and 0.11 eV too low on average. Works between other compounds, and the distance, are unchecked. About a fifth of the library was added after this comparison: most of its magnets, ordered alloys and semimetals, every crystal of over 24 atoms, and those with Pr, Nd or a noble gas.", "properties": {"work of separation": {"bar": "missed, with an error in a change of 1.18 J/m², against a bar of 0.45 and 1.44 for predicting no change", "least_change_taken_as_resolved": "1.45 J/m²"}, "contact potential": {"bar": "missed, with an error in a change of 0.41 eV, against a bar of 0.30 and 0.82 for predicting no change", "least_change_taken_as_resolved": "0.45 eV"}}}, "warnings": ["r²SCAN often makes a magnetic metal's moments too large, as it may Fe₃Al's.", "Nothing tests how far the two crystals would react in time, or whether this interface could be grown. Other faces, endings or oxygen contents can give very different values."], "substrate": {"formula": "Fe3Al", "space_group": "Fm-3m", "lattice_lengths_A": [5.755, 5.755, 5.755], "face": "(100)", "cells_in_the_ending": 1, "outer_planes_before_relaxing": "Fe₂, FeAl at 1.4 Å, Fe₂ at 2.9 Å", "on_the_relaxed_bare_face": "each element's outermost atom lies at a depth of 0.0 Å for Fe and 1.5 Å for Al", "bare_work_function_eV": 4.05}, "film": {"formula": "WN", "space_group": "P-6m2", "lattice_lengths_A": [2.845, 2.845, 2.888], "face": "(10-10)", "cells_in_the_ending": 1, "outer_planes_before_relaxing": "N, W at 0.8 Å, N at 2.5 Å", "on_the_relaxed_bare_face": "each element's outermost atom lies at a depth of 0.0 Å for N and 0.7 Å for W", "note": "The lattice lengths are the unstrained crystal's, and the bare levels the strained film's.", "bare_work_function_eV": 5.04}, "fit": "2 cells of WN(10-10) on 1 of Fe₃Al(100), with [1-213] along [011], in 16.6 Å² and 36 atoms; the film is strained by +1.1% and −0.4% in the plane and −0.1% along its normal", "values": {"work_of_separation_J_per_m2": 3.52, "shortest_distance_across_A": 2.1, "contact_potential_eV": 0.99}, "standard_errors": {}, "definitions": {"work_of_separation_J_per_m2": "The energy to part the interface into two relaxed slabs, with the film still strained.", "shortest_distance_across_A": "The shortest distance between an atom of the substrate and one of the film.", "contact_potential_eV": "The film's work function less the substrate's, on the bare faces that join."}, "search": ["the learned potential PET-MAD, with D3's dispersion, relaxed 32 placings of 2 pairs of endings, and has a work of separation of 5.96 J/m² for this one", "Fe₃Al ends, before relaxing and in one cell of its face, in Fe₂, FeAl at 1.4 Å, Fe₂ at 2.9 Å", "WN ends, before relaxing and in one cell of its face, in N, W at 0.8 Å, N at 2.5 Å", "the potential has no spin, and was given Cr in place of Fe", "in the search, magnetic Fe₃Al kept its bulk's structure throughout"], "other_endings": [], "bonding": "shortest distance across 2.10 Å (N–Fe, the film's atom first); contacts within 1.17 times their covalent radii and 0.7 Å of both atoms' shortest: N–Fe 24.2 per nm² at 2.10 Å, W–Fe 24.2 per nm² at 2.71 Å", "magnetism": ["bulk Fe₃Al is ferromagnetic, with 2.6 µB on Fe and 7.3 µB for each formula unit, which came lowest from 10 collinear starts in VASP's r²SCAN before it was relaxed, by 131 meV for each magnetic atom; longer and non-collinear orders weren't tried, and the real crystal's may differ", "in our DFT code's spheres, which differ from VASP's, its magnetic atoms nearest the interface have 2.6 µB on Fe, against 3.1 µB on Fe at the bare face; inside the slab they have 2.6 µB on Fe", "with spins started as in the bulk, the joined cell has 29.4 µB, and its parts 31.3"], "moments_of_the_structures_atoms_bohr_magnetons": [3.0, -0.1, 2.52, 2.52, 2.59, -0.11, 2.6, 2.6, 2.6, -0.11, 2.56, 2.56, 2.7, -0.12, 2.64, 2.64, -0.01, -0.0, -0.01, 0.0, -0.02, -0.0, 0.01, -0.01, -0.12, 0.03, -0.01, -0.0, -0.01, 0.0, -0.02, -0.0, 0.01, -0.01, -0.12, 0.03], "structure": {"cell_A": [[4.069, 0.0, 0.0], [0.0, 4.069, 0.0], [0.0, 0.0, 35.84]], "symbols": "Fe Al Fe Fe Fe Al Fe Fe Fe Al Fe Fe Fe Al Fe Fe W N W N W N W N W N W N W N W N W N W N", "substrate_atoms": 16, "positions_from_the_learned_potential_A": [[0.0, 0.0, 6.89], [2.03, 2.03, 6.89], [2.03, -0.0, 8.33], [-0.0, 2.03, 8.33], [2.03, 2.03, 9.77], [0.0, -0.0, 9.77], [-0.0, 2.03, 11.21], [2.03, -0.0, 11.21], [0.0, 0.0, 12.65], [2.03, 2.03, 12.65], [2.03, -0.0, 14.08], [0.0, 2.03, 14.08], [2.03, 2.03, 15.52], [0.0, 0.0, 15.52], [-0.0, 2.03, 16.96], [2.03, -0.0, 16.96], [3.04, 1.03, 28.95], [3.05, 3.06, 28.25], [2.03, 0.01, 26.59], [2.03, 2.04, 25.75], [3.04, 1.03, 24.12], [3.04, 3.06, 23.3], [2.03, 0.01, 21.69], [2.03, 2.04, 20.86], [3.05, 1.02, 19.19], [3.05, 3.05, 18.43], [1.01, 3.06, 28.95], [1.01, 1.02, 28.25], [4.07, 2.04, 26.59], [4.06, 0.01, 25.75], [1.01, 3.06, 24.12], [1.01, 1.02, 23.3], [4.06, 2.04, 21.69], [4.06, 0.0, 20.86], [1.01, 3.05, 19.19], [1.01, 1.02, 18.43]], "relaxed_positions_A": [[0.0, 0.0, 6.89], [2.03, 2.03, 6.89], [2.03, 0.0, 8.33], [0.0, 2.03, 8.33], [2.03, 2.03, 9.77], [0.0, 0.0, 9.77], [0.0, 2.03, 11.21], [2.03, 0.0, 11.21], [-0.0, 0.0, 12.66], [2.03, 2.04, 12.65], [2.03, 0.0, 14.1], [-0.0, 2.04, 14.1], [2.03, 2.04, 15.49], [-0.0, 0.0, 15.52], [-0.0, 2.04, 17.07], [2.03, 0.0, 17.07], [3.05, 1.02, 29.12], [3.05, 3.06, 28.42], [2.03, 0.01, 26.76], [2.03, 2.04, 25.92], [3.05, 1.02, 24.29], [3.04, 3.06, 23.47], [2.03, 0.01, 21.85], [2.03, 2.04, 21.04], [3.05, 1.02, 19.37], [3.06, 3.07, 18.6], [1.01, 3.06, 29.12], [1.01, 1.02, 28.42], [4.07, 2.04, 26.76], [4.07, 0.01, 25.92], [1.01, 3.06, 24.29], [1.01, 1.02, 23.47], [4.06, 2.04, 21.85], [4.06, 0.01, 21.04], [1.01, 3.06, 19.37], [1.0, 1.01, 18.6]], "largest_force_eV_per_A": 0.04}, "run_times": ["structure search with the learned potential PET-MAD and D3 (36 atoms): 90 s on 16 vCPUs (AMD EPYC).", "r²SCAN+rVV10 relaxation of a slab in our DFT code, 3 runs (16 to 36 atoms): 28 to 498 s each on 16 vCPUs (AMD EPYC, Intel Xeon).", "r²SCAN+rVV10 single point of a slab in our DFT code, 3 runs (16 to 36 atoms): 21 to 138 s each on 16 vCPUs (AMD EPYC, Intel Xeon)."]}